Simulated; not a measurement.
{"material": "amorphous Si₃₄Ge₂₆Te₄₀", "family": "selector and phase-change alloys", "design": {"base": "Ge", "second": "Si", "second_percent": 34, "third": "Te", "third_percent": 40, "fourth": null, "fourth_percent": 0}, "nominal_atomic_percent": {"Ge": 26.0, "Si": 34.0, "Te": 40.0}, "method": "One cell of this glass, which learned potentials quenched from the melt and DFT then relaxed. One cell's values scatter about the glass's. The melts were cooled under a load, which was chosen to bring six trial glasses near their measured densities. So fast a quench leaves more disorder than a real glass has, and the composition may really crystallise or unmix. VASP then calculated the cells in r²SCAN+rVV10 at one k-point, without spin. A learned potential proposes how the ions follow a strain or a field, and directions in which it slides are pinned. That can leave one cell's modulus a fifth too high. The moduli are Voigt's averages, an upper bound. Neighbours are counted within 0.4 Å of the sum of their covalent radii but not across four-membered rings, and their means are over the atoms. The mean bond length averages each kind of bond's median. The formation energy is from the elements' crystals and molecules, with no correction. The electrons' responses are plain r²SCAN's. The spectrum is of independent electrons on a finer mesh, with the empty bands raised by HSE06's shift. Tauc's line is fitted where α is 100,000 to 400,000 per cm. The index is at 1550 nm, from that spectrum alone. The index leaves out the defects' absorption, below the Tauc gap or under 0.25 eV in r²SCAN. A nearly gapless cell's index can be a fifth from the others'.", "check_against_measurements": {"summary": "Against measurements on chalcogenide films and glasses, this method's mean error, and its root-mean-square error in a change, were: density 3% low and 4% (32 cases, and 1 with no value); Young's modulus 14% low and 20% (32 cases); index 7% high and 11% (18 cases); dielectric constant κ 4% high and 24% (8 cases, and 2 with no value); Tauc gap 22% low and 29% (27 cases). Over amorphous materials of all sorts, they were 1% high and 2% for 50 bond lengths, and 1% high and 13% for 53 coordination numbers. Between like materials the Tauc gap did no better than predicting no change. There were too few cases to judge dielectric constant κ. No formation energy or thermal conductivity was compared.", "properties": {"density": {"bar": "met", "least_change_taken_as_resolved": "10%"}, "Young's modulus": {"bar": "missed, with an error in a change of 20%, against a bar of 13% and 44% for predicting no change", "least_change_taken_as_resolved": "22%"}, "refractive index": {"bar": "missed, with an error in a change of 11%, against a bar of 3.5% and 22% for predicting no change", "least_change_taken_as_resolved": "13%"}, "mean bond length": {"bar": "missed, with an error in a change of 2.7% among films, against a bar of 2% and 22% for predicting no change", "least_change_taken_as_resolved": "4%"}, "mean coordination number": {"bar": "missed, with an error in a change of 13% (15% among films), against a bar of 10% and 69% for predicting no change", "least_change_taken_as_resolved": "17%"}}, "failed": {"Tauc gap, between like materials": "an error in a change of 29%, against a bar of 9% and 24% for predicting no change"}}, "atoms_in_the_cell": {"Ge": 26, "Si": 34, "Te": 40}, "density_g_per_cm3": 4.438, "youngs_modulus_gpa": 36.526, "mean_coordination": 3.22, "mean_bond_length_angstrom": 2.511, "formation_energy_ev_per_atom": 0.103, "bulk_modulus_gpa": 26.196, "shear_modulus_gpa": 14.408, "failures": [], "structure_from_the_learned_potential": {"cubic_cell_side_angstrom": 14.38, "positions_angstrom": {"Ge": [[13.995, 3.412, 1.477], [4.084, 14.127, 6.491], [7.249, 4.208, 2.13], [12.058, 2.188, 0.66], [12.797, 5.338, 2.472], [12.66, 9.201, 5.833], [3.313, 4.407, 9.049], [2.134, 11.925, 8.87], [11.71, 7.573, 9.656], [10.485, 3.877, 14.253], [5.92, 12.129, 9.941], [0.097, 10.95, 5.824], [8.348, 0.506, 8.442], [2.742, 5.384, 2.477], [4.331, 5.266, 13.79], [11.83, 12.137, 10.969], [6.47, 0.746, 6.614], [0.375, 0.235, 6.574], [6.726, 10.854, 13.836], [4.179, 2.161, 3.086], [5.186, 5.558, 1.694], [4.645, 8.052, 10.598], [11.16, 6.673, 11.926], [13.172, 6.727, 6.212], [10.552, 13.924, 7.506], [14.323, 12.52, 7.742]], "Si": [[12.022, 12.172, 8.529], [12.142, 5.084, 4.724], [8.099, 8.029, 2.579], [8.042, 13.404, 10.486], [8.223, 3.107, 0.157], [6.449, 2.561, 3.807], [11.518, 7.622, 14.114], [2.768, 9.233, 3.654], [13.871, 7.426, 2.385], [9.023, 5.866, 2.644], [1.539, 7.258, 3.513], [13.63, 11.978, 12.593], [6.189, 0.376, 14.213], [10.858, 5.815, 1.182], [5.305, 4.231, 11.87], [11.037, 10.515, 7.115], [2.59, 8.075, 9.309], [0.859, 0.092, 4.201], [2.664, 8.137, 6.913], [10.76, 9.866, 14.092], [1.153, 6.707, 5.784], [12.702, 1.092, 12.965], [4.993, 9.295, 0.434], [11.212, 4.265, 12.007], [7.363, 3.108, 12.31], [12.723, 2.771, 4.636], [2.307, 3.524, 3.911], [9.131, 3.882, 10.958], [5.822, 7.801, 2.066], [4.937, 8.618, 4.042], [3.609, 11.781, 6.974], [0.36, 2.298, 3.466], [2.361, 10.197, 5.751], [1.427, 9.948, 10.001]], "Te": [[8.865, 3.13, 8.579], [5.946, 11.079, 7.556], [14.106, 12.321, 3.572], [12.42, 11.643, 0.396], [13.444, 3.152, 11.681], [3.696, 7.769, 13.096], [4.929, 7.219, 6.148], [2.417, 1.28, 7.775], [3.422, 2.735, 11.215], [8.889, 10.225, 1.42], [14.023, 7.781, 14.286], [7.455, 0.272, 4.217], [4.286, 2.021, 0.38], [9.807, 12.187, 5.662], [13.526, 9.425, 9.033], [5.971, 3.315, 6.161], [8.246, 8.841, 4.957], [2.81, 10.368, 1.433], [1.233, 10.395, 12.438], [5.708, 5.751, 9.817], [1.538, 6.059, 10.275], [12.506, 1.61, 6.965], [10.089, 10.307, 11.696], [8.486, 0.662, 0.769], [6.33, 10.729, 4.131], [0.468, 14.145, 12.972], [8.613, 6.386, 11.459], [1.753, 4.317, 6.279], [6.501, 9.79, 11.129], [9.674, 8.767, 8.349], [12.114, 9.063, 3.249], [12.367, 5.446, 8.326], [3.429, 14.082, 3.857], [9.665, 5.528, 5.081], [11.159, 1.444, 3.067], [5.031, 12.688, 0.419], [10.783, 0.063, 11.624], [3.612, 13.189, 10.602], [6.456, 0.77, 11.653], [1.766, 4.503, 0.179]]}}, "structure_relaxed_by_dft": {"cubic_cell_side_angstrom": 14.381, "positions_angstrom": {"Ge": [[14.038, 3.485, 1.463], [4.189, 14.078, 6.467], [7.211, 4.243, 2.129], [12.076, 2.191, 0.857], [12.783, 5.382, 2.455], [12.66, 9.255, 5.878], [3.346, 4.317, 9.05], [2.033, 11.949, 8.825], [11.733, 7.491, 9.653], [10.485, 3.823, 14.318], [5.884, 12.0, 10.014], [0.056, 11.035, 5.869], [8.326, 0.318, 8.497], [2.756, 5.411, 2.354], [4.332, 5.335, 13.708], [11.844, 12.219, 10.878], [6.529, 0.685, 6.666], [0.454, 0.365, 6.655], [6.659, 10.941, 13.811], [4.191, 2.183, 3.108], [5.188, 5.614, 1.599], [4.748, 8.042, 10.469], [11.153, 6.561, 11.89], [13.188, 6.788, 6.176], [10.477, 14.177, 7.102], [14.226, 12.642, 7.757]], "Si": [[11.831, 12.439, 8.41], [12.129, 5.164, 4.705], [8.04, 8.046, 2.486], [7.965, 13.326, 10.542], [8.209, 3.109, 0.191], [6.454, 2.585, 3.833], [11.506, 7.55, 14.056], [2.732, 9.308, 3.586], [13.856, 7.481, 2.376], [8.992, 5.896, 2.604], [1.558, 7.292, 3.422], [13.663, 11.974, 12.52], [6.202, 0.357, 0.044], [10.841, 5.82, 1.166], [5.341, 4.213, 11.845], [11.03, 10.526, 7.196], [2.672, 8.118, 9.177], [0.817, 0.173, 4.261], [2.64, 8.182, 6.801], [10.785, 9.807, 14.019], [1.159, 6.726, 5.687], [12.668, 1.031, 13.151], [4.927, 9.331, 0.339], [11.17, 4.153, 12.049], [7.355, 3.011, 12.34], [12.828, 2.904, 4.795], [2.301, 3.577, 3.83], [9.108, 3.766, 10.976], [5.763, 7.868, 1.993], [4.915, 8.731, 3.963], [3.586, 11.779, 6.984], [0.328, 2.367, 3.487], [2.317, 10.267, 5.691], [1.388, 9.911, 9.907]], "Te": [[8.857, 2.98, 8.626], [5.729, 10.742, 7.739], [14.003, 12.431, 3.636], [12.517, 11.499, 0.347], [13.397, 3.018, 11.722], [3.724, 7.795, 12.944], [4.88, 7.221, 5.991], [2.594, 1.261, 7.798], [3.417, 2.706, 11.277], [8.817, 10.224, 1.269], [14.009, 7.734, 14.253], [7.491, 0.304, 4.224], [4.267, 2.041, 0.434], [9.639, 12.002, 5.717], [13.435, 9.457, 9.095], [6.062, 3.271, 6.23], [8.239, 8.758, 4.894], [2.71, 10.365, 1.317], [1.243, 10.36, 12.356], [5.735, 5.652, 9.723], [1.64, 6.106, 10.197], [12.932, 2.059, 7.176], [10.196, 10.29, 11.612], [8.534, 0.707, 0.886], [6.409, 10.76, 4.169], [0.46, 14.127, 13.143], [8.585, 6.288, 11.466], [1.868, 4.376, 6.191], [6.68, 9.648, 11.105], [9.704, 8.664, 8.349], [12.095, 9.106, 3.281], [12.556, 5.435, 8.343], [3.368, 14.117, 3.86], [9.63, 5.465, 5.037], [11.192, 1.518, 3.315], [5.127, 12.686, 0.79], [10.681, 14.34, 11.97], [3.577, 13.103, 10.62], [6.386, 0.663, 11.833], [1.79, 4.469, 0.035]]}}, "run_times": ["melt and quench on a learned NEP in LAMMPS, and an anneal on PET-MAD-S 1.6, 6 runs (100 atoms): 722 to 752 s each on 4 vCPUs (Intel Xeon).", "r²SCAN+rVV10 relaxation in VASP, 6 runs (100 atoms): 310 to 1,253 s each on 16 vCPUs (Intel Xeon).", "r²SCAN response to a field in VASP, with no result, 2 runs: 76 to 103 s each on 16 vCPUs (AMD EPYC, Intel Xeon).", "r²SCAN+rVV10 elastic constants in VASP, 6 runs (100 atoms): 611 to 933 s each on 16 vCPUs (AMD EPYC, Intel Xeon).", "HSE06 levels in VASP, 4 runs (100 atoms): 123 to 185 s each on 16 vCPUs (AMD EPYC, Intel Xeon).", "r²SCAN optical spectrum in VASP, 4 runs (100 atoms): 303 to 829 s each on 16 vCPUs (AMD EPYC, Intel Xeon).", "r²SCAN response to a field in VASP, 2 runs (100 atoms): 1,050 to 1,298 s each on 16 vCPUs (Intel Xeon).", "r²SCAN+rVV10 force constants in VASP, 2 runs (100 atoms): 453 to 473 s each on 16 vCPUs (Intel Xeon)."]}